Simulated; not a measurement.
{"formula": "Li3Ni4FeO8", "space_group": "P-1", "property": "refractive index and optical absorption", "method": {"name": "r²SCAN+U by independent particles, moved to HSE06's gap, without excitons, local fields, phonons or spin–orbit coupling", "program": "dft", "known_error": "We have no test on magnets, and in our tests on 54 other crystals with direct gaps over 1.2 eV, it missed the refractive index measured below the gap by 3% on average."}, "notes": ["HSE06 can hold up moments and open a false gap in a compound that is really a metal, as many with one d electron or a mixed valence are.", "The onsets share the error of HSE06's gap. In our tests on 44 magnetic insulators of 3d metals, HSE06 missed the measured gap, mostly an edge of absorption, by 0.7 eV on average, and was usually too wide.", "Coordinates of k are in the reciprocal axes of the conventional cell.", "The remaining notes are on the crystal's structure and ground state.", "In our tests on oxides, the gap in r²SCAN with a U missed measured ones by 0.5 eV on average, and was about as often too wide as too narrow.", "r²SCAN+U can choose the wrong magnetic order, or give one to a crystal that really has none.", "With a U, an order of the d orbitals can distort a crystal far more than it really does."], "caution": "Some of these results are doubtful; see the notes after them.", "structure": {"cell": {"a": 5.801, "b": 5.808, "c": 5.842, "alpha": 90.5, "beta": 119.55, "gamma": 119.56}, "sites": [["Li", "1a", 0, 0, 0], ["Li", "1c", 0, 0.5, 0], ["Li", "1d", 0.5, 0, 0], ["Ni", "1e", 0.5, 0.5, 0], ["Ni", "1f", 0.5, 0, 0.5], ["Ni", "1g", 0, 0.5, 0.5], ["Ni", "1h", 0.5, 0.5, 0.5], ["Fe", "1b", 0, 0, 0.5], ["O", "2i", 0.0006, 0.7345, 0.2719], ["O", "2i", 0.0354, 0.2782, 0.2865], ["O", "2i", 0.4824, 0.2342, 0.7481], ["O", "2i", 0.4894, 0.2637, 0.2629]], "relaxed_in": "r²SCAN+U (U = 2.4 eV on Ni and 2.5 eV on Fe)", "starting_structure": "a calculated one from the Materials Project"}, "values": {"refractive_index_at_long_wavelengths": 2.33, "electronic_permittivity": 5.42, "refractive_index_at_589_nm": 2.67, "refractive_index_at_589_nm_by_polarisation": {"at 44° from c": 2.52, "at 49° from b": 2.68, "at 22° from a": 2.79}, "birefringence_at_long_wavelengths": 0.211, "birefringence_at_589_nm": 0.273, "abbe_number": null, "onset_of_direct_absorption_at_1_per_μm_eV": 2.24, "onset_above_band_gap_eV": 0.65, "onset_of_direct_absorption_at_10_per_μm_eV": 2.42, "direct_absorption_at_589_nm_per_μm": 0, "efficiency_of_an_ideal_solar_cell_0.5_μm_thick_by_direct_absorption_percent": 11.7}, "ground_state": {"method": "r²SCAN+U", "program": "dft", "energy_above_hull_meV_per_atom": 16, "magnetic_order": "ferrimagnetic", "kind_of_order_is_decided_in_this_method": false}, "notes_on_the_results": {"notes": ["Every transition is moved up by 1.41 eV, which makes the least direct gap 2.19 eV, as in HSE06. The band gap in HSE06 is 1.59 eV, and without a phonon or the flip of a spin nothing is absorbed between the two.", "The transition across r²SCAN+U's least direct gap, at the zone-boundary point k = (−0.5, 0.5, 0.5), is forbidden or nearly so: its Kane energy 2|p|²/m is under 0.01 eV. No transition at that point up to 3.0 eV higher has a mean Kane energy of 1 eV.", "Some polarisation reaches 1 per μm at 2.23 eV, and at 2.32 eV all of them do, a spread of 0.09 eV. The first polarisation lies perpendicular to the bc plane and the last at 36° from c, 88° apart.", "Up to 9 eV, the mean ε₂, smoothed by 0.1 eV, has peaks of 3.6 at 2.6 eV, 3.2 at 3.5 eV and 7.9 at 6.2 eV.", "The mean index rises by 0.2528 from 656 to 486 nm, for an Abbe number of 6.6, which doesn't count, since the crystal absorbs at or near those wavelengths.", "Sunlight (AM1.5G) offers 25.8 mA/cm² above the band gap of 1.59 eV, of which a film 500 nm thick on a mirror, with no reflection at its front, absorbs 10.0 by direct transitions. With only the radiative loss of a perfect absorber with that gap, a film's efficiency would be 11.7%. That is as uncertain as the absorption near the edge.", "The shift exceeds the gap that it corrects, so the strength of the absorption near the edge is uncertain. Where that absorption is strong, the index is uncertain too, even at long wavelengths. In a magnet one shift for all transitions is crude, and those within an ion's own shell, which colour many such crystals, are missing.", "The remaining notes are on the crystal's structure and ground state.", "The crystal's relaxation began in space group C2/m with 16 atoms in the primitive cell, and didn't keep that symmetry.", "The magnetic order is undecided, since the runs disagree on how the lowest states rank.", "Against the structure on which the magnetic orders were first compared, the lowest one's relaxation strains the crystal by up to 1.0% and shifts atoms by up to 0.17 Å."]}, "run_times": {"this_property": ["HSE06 single point with band energies (16 atoms, 60 k-points, bands at 9 k-points, spin-polarised): 1.9 min on 16 vCPUs (Intel Xeon).", "r²SCAN+U single point with independent-particle optics (16 atoms, 7×7×7 k-mesh, 137 bands, k·p interpolation between the k-points, spin-polarised): 4.2 min on 16 vCPUs (Intel Xeon).", "r²SCAN+U single point with independent-particle optics (16 atoms, 7×7×7 k-mesh, 1 k-point for the optics, 45 empty bands, spin-polarised): 1.9 min on 16 vCPUs (Intel Xeon).", "Together these used 2.1 vCPU-hours."]}}